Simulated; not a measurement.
{"film": "amorphous HfSiO₄", "guest": "Ti", "method": "Plane-wave PAW DFT in our DFT code, at Γ, in fixed periodic cells with one added atom of the guest. Many starts were proposed by a learned potential, and r²SCAN found every structure here, with a cutoff of 330 eV, coarse grids and a held total spin. Energies are single points at those structures, with a free spin and the program's search for lower electronic states, in r²SCAN, r²SCAN+rVV10 and PBEsol at 570 eV, and in HSE06 and DD-PBE0 at 510 eV. (The cutoffs are smooth, and the program's warnings quote their upper ends, 10% higher.) Another method may prefer another site, spin or path than r²SCAN's. DD-PBE0 is PBE0 with 1/ε∞ of exact exchange, here 0.33. A full shell with a wide gap was tested for a magnetic state only in r²SCAN. There is no spin–orbit coupling, and no thermal or zero-point term. A cell's highest filled and lowest empty Kohn–Sham levels are given where they lie at the guest, shifted for its images, which can put them outside the gap.", "cells": "The film is modelled by 6 periodic cells, with no surface, which were chosen from 8 for a low energy, a wide gap and few dangling bonds. First the learned potential PET-MAD-S 1.6 quenched them from the melt at a median rate of about 70 K/ps, with springs to keep hot anions from pairing. r²SCAN, in an earlier build of our DFT code, then aged each by keeping whichever of over 100 local disturbances lowered it, and r²SCAN+rVV10 relaxed it to zero stress. This record uses 3 of them.", "check_against_measurements": "We found no measured energy of solution or charge level to check these against. Ten ions' bonds in silica, two silicate glasses and As₂Se₃ were a mean of 3.7% from those in X-ray absorption, and mostly too long, which missed our mark of 3%. The measured ions have compensating charges nearby, which these lack, and six are in a glass of another composition.", "known_errors": "Cells scatter by a median 0.14 eV, and in 10 trials another seed's first search moved the stablest energy by a mean of 0.15 eV (each about 6% of a typical one), and at worst by 0.65 eV. In cells four times as large, 9 energies at charge +1 moved by a mean of 0.02 eV (about 1%), 16 at +2 by 0.10 eV (2%), and 10 at higher charges by 0.25 eV (5%), and at worst by 0.53 eV. About a tenth of charged sites have a potential that is centred away from the guest, and can be further off. VASP's r²SCAN, at the same structures, differed from 21 energies of solution by a mean of 0.04 eV (1.5%). A search twice as hard found a site over 0.1 eV lower for 16 of 81 charges, and ended that much higher for 3. Real films have rarer and deeper sites, and other defects, than a few small cells do, and their density may differ.", "film_alone": {"atoms_in_a_cell": {"Hf": 18, "O": 72, "Si": 18}, "density_g_per_cm3": 5.52, "r²SCAN_permittivity_at_Γ_as_a_median_of_three_cells": {"static": 8.7, "optical": 3.03}, "gap_at_Γ_eV": {"r²SCAN": 4.81, "r²SCAN+rVV10": 4.77, "PBEsol": 4.25, "HSE06": 5.96, "DD-PBE0": 7.52}}, "definitions": "An energy of solution is that of moving one atom from its own crystal (hcp Ti, relaxed in each semilocal method on a dense mesh), or from the vacuum, to the lowest site found in a cell. Any electrons go to or from the middle of that method's gap. A real contact sets another Fermi level, and each eV higher adds the charge × 1 eV, so a negative energy needn't mean that the metal dissolves. A charge is the whole cell's, and needn't be the guest's oxidation state. Its images are corrected by Kumagai and Oba's scheme. Charges from 0 to +4 were tried. A learned potential relaxed over 100 starts in a cell, in its voids and its bonds, and at each charge r²SCAN relaxed the lowest few and some others. In cell 1 r²SCAN also started from low sites found there for Ta, Mn and Mg. In cell 2 r²SCAN also started from low sites found there for Au, Pt and Rh. In cell 3 r²SCAN also started from low sites found there for Mg, Ge and Zn. The guest replaces no atom, so a slow reaction with the film could end lower. A charge has values only if r²SCAN leaves no loose electron, hole or spin in the film in at least half of the cells, though the film's own bonds may take up or give a pair of electrons. A level under 0 or over the gap lies in a band. Two of the film's atoms count as bonded up to 0.33 Å over their covalent radii's sum, unless both are Si, Ge, B or P and they share two or more N, O or C neighbours. A bond is listed as broken or made only if their distance also changes by over 0.5 Å, and a metal's contacts with metals, Si or Ge aren't listed.", "stablest_charge_at_mid-gap": {"r²SCAN": "+3", "r²SCAN+rVV10": "+3", "PBEsol": "+3", "HSE06": "+3", "DD-PBE0": "+3"}, "references'_moments_μB": {"the_free_atom": {"r²SCAN": 4.0, "r²SCAN+rVV10": 4.0, "PBEsol": 4.0, "HSE06": 2.0, "DD-PBE0": 2.0}}, "mean_charge_levels_over_the_valence_edge_eV": {"r²SCAN": {"+4/+3": 1.87, "+3/+2": 2.58, "+2/0": 3.56}, "r²SCAN+rVV10": {"+4/+3": 1.88, "+3/+2": 2.57, "+2/0": 3.54}, "PBEsol": {"+4/+3": 1.95, "+3/+2": 2.44, "+2/0": 3.24}, "HSE06": {"+4/+3": 2.31, "+3/+2": 3.45, "+2/0": 4.32}, "DD-PBE0": {"+4/+3": 2.99, "+3/+2": 4.36, "+2/0": 5.21}}, "methods_agree_on": {"the_stablest_charge": true, "the_sign_from_its_crystal": true, "the_sign_from_the_free_atom": true}, "by_charge": {"0": {"mean_from_its_crystal_eV": {"r²SCAN": 0.61, "r²SCAN+rVV10": 0.47, "PBEsol": 1.22}, "mean_from_the_free_atom_eV": {"r²SCAN": -4.03, "r²SCAN+rVV10": -4.4, "PBEsol": -4.6, "HSE06": -3.74, "DD-PBE0": -3.66}, "r²SCAN_lowest_sites": {"cell 1": {"from_its_crystal_eV": 0.43, "film's_bonds_changed": {"broken": {"Hf–O": 2, "Si–O": 2}, "made": {"Hf–O": 2, "Si–O": 1}}, "neighbours_Å": "O 2.17, O 2.23, O 2.28, O 2.68, Si 2.68, O 2.68", "guest's_Bader_charge_e": 1.48, "cell's_moment_μB": 2.0, "guest's_Hirshfeld_moment_μB": 1.74, "highest_filled_level": {"over_the_film's_valence_edge_eV": 3.29, "share_on_the_guest": 0.84}, "lowest_empty_level": {"over_the_film's_valence_edge_eV": 4.53, "share_on_the_guest": 0.77}}, "cell 2": {"film's_bonds_changed": {"broken": {"Hf–O": 4}, "made": {"Hf–O": 3}}, "neighbours_Å": "O 2.16, O 2.22, O 2.28, O 2.55", "guest's_Bader_charge_e": 1.19, "cell's_moment_μB": 2.0, "guest's_Hirshfeld_moment_μB": 1.69, "highest_filled_level": {"over_the_film's_valence_edge_eV": 3.43, "share_on_the_guest": 0.78}}, "cell 3": {"from_its_crystal_eV": 0.5, "film's_bonds_changed": {"broken": {"Si–O": 1}, "made": {"Hf–O": 1}}, "neighbours_Å": "O 2.14, O 2.15, O 2.18, O 2.18, O 2.31", "guest's_Bader_charge_e": 1.62, "cell's_moment_μB": 2.0, "guest's_Hirshfeld_moment_μB": 1.61, "highest_filled_level": {"over_the_film's_valence_edge_eV": 3.4, "share_on_the_guest": 0.79}, "lowest_empty_level": {"over_the_film's_valence_edge_eV": 4.82, "share_on_the_guest": 0.48}}}}, "+1": {"mean_from_its_crystal_eV": {"r²SCAN": -0.46, "r²SCAN+rVV10": -0.61, "PBEsol": 0.16}, "mean_from_the_free_atom_eV": {"r²SCAN": -5.1, "r²SCAN+rVV10": -5.48, "PBEsol": -5.67, "HSE06": -4.97, "DD-PBE0": -4.98}, "r²SCAN_lowest_sites": {"cell 1": {"from_its_crystal_eV": -1.12, "charge_correction_in_that_eV": 0.19, "film's_bonds_changed": {"broken": {"Hf–O": 4, "Si–O": 2}, "made": {"Hf–O": 4}}, "neighbours_Å": "O 1.89, O 1.99, O 2.19, O 2.41, Si 2.51", "guest's_Bader_charge_e": 1.83, "cell's_moment_μB": 1.0, "guest's_Hirshfeld_moment_μB": 0.88, "highest_filled_level": {"over_the_film's_valence_edge_eV": 3.11, "share_on_the_guest": 0.79}, "lowest_empty_level": {"over_the_film's_valence_edge_eV": 4.39, "share_on_the_guest": 0.74}}, "cell 2": {"charge_correction_in_that_eV": 0.25, "film's_bonds_changed": {"broken": {"Hf–O": 2}, "made": {"Hf–O": 2}}, "neighbours_Å": "O 1.99, O 2.13, O 2.27, O 2.33", "guest's_Bader_charge_e": 1.41, "cell's_moment_μB": 1.0, "guest's_Hirshfeld_moment_μB": 1.01, "highest_filled_level": {"over_the_film's_valence_edge_eV": 2.27, "share_on_the_guest": 0.79}, "lowest_empty_level": {"over_the_film's_valence_edge_eV": 3.4, "share_on_the_guest": 0.77}}, "cell 3": {"from_its_crystal_eV": -0.16, "charge_correction_in_that_eV": 0.31, "film's_bonds_changed": {"broken": {"Hf–O": 1}}, "neighbours_Å": "O 2.16, O 2.18, O 2.19, O 2.20, O 2.42", "guest's_Bader_charge_e": 1.63, "cell's_moment_μB": 1.0, "guest's_Hirshfeld_moment_μB": 1.69, "lowest_empty_level": {"over_the_film's_valence_edge_eV": 4.25, "share_on_the_guest": 0.65}}}}, "+2": {"mean_from_its_crystal_eV": {"r²SCAN": -1.69, "r²SCAN+rVV10": -1.84, "PBEsol": -1.0}, "mean_from_the_free_atom_eV": {"r²SCAN": -6.33, "r²SCAN+rVV10": -6.71, "PBEsol": -6.83, "HSE06": -6.42, "DD-PBE0": -6.56}, "r²SCAN_lowest_sites": {"cell 1": {"from_its_crystal_eV": -1.83, "charge_correction_in_that_eV": 0.74, "film's_bonds_changed": {"broken": {"Hf–O": 5, "Si–O": 2}, "made": {"Hf–O": 4}}, "neighbours_Å": "O 1.84, O 1.85, O 2.18, O 2.18, Si 2.52", "guest's_Bader_charge_e": 2.01, "cell's_moment_μB": 0, "highest_filled_level": {"over_the_film's_valence_edge_eV": 0.34, "share_on_the_guest": 0.39}, "lowest_empty_level": {"over_the_film's_valence_edge_eV": 3.01, "share_on_the_guest": 0.78}}, "cell 2": {"charge_correction_in_that_eV": 0.63, "film's_bonds_changed": {"broken": {"Hf–O": 3}, "made": {"Hf–O": 2}}, "guest's_Bader_charge_e": 1.63, "cell's_moment_μB": 2.0, "guest's_Hirshfeld_moment_μB": 1.75, "highest_filled_level": {"over_the_film's_valence_edge_eV": 2.6, "share_on_the_guest": 0.83}}, "cell 3": {"from_its_crystal_eV": -1.7, "charge_correction_in_that_eV": 0.82, "film's_bonds_changed": "none", "neighbours_Å": "O 2.16, O 2.17, O 2.19, O 2.20, O 2.36", "guest's_Bader_charge_e": 1.63, "cell's_moment_μB": 2.0, "guest's_Hirshfeld_moment_μB": 1.68, "highest_filled_level": {"over_the_film's_valence_edge_eV": 2.71, "share_on_the_guest": 0.81}, "lowest_empty_level": {"over_the_film's_valence_edge_eV": 4.03, "share_on_the_guest": 0.56}}}}, "+4": {"mean_from_its_crystal_eV": {"r²SCAN+rVV10": -1.51, "PBEsol": -1.15}, "mean_from_the_free_atom_eV": {"r²SCAN": -5.97, "r²SCAN+rVV10": -6.39, "PBEsol": -6.97, "HSE06": -6.22, "DD-PBE0": -6.38}, "r²SCAN_lowest_sites": {"cell 1": {"from_its_crystal_eV": -2.5, "charge_correction_in_that_eV": 2.08, "film's_bonds_changed": {"broken": {"Hf–O": 3, "Si–O": 1}, "made": {"Hf–O": 5, "Si–O": 1}}, "guest's_Bader_charge_e": 2.27, "cell's_moment_μB": 0, "lowest_empty_level": {"over_the_film's_valence_edge_eV": 2.22, "share_on_the_guest": 0.75}, "atoms_within_3.6_Å_of_the_guest_xyz": "O 0.59 1.66 -0.35; O 0.19 -0.41 -1.75; O 1.56 -0.86 0.52; O -1.39 -0.96 0.97; O 0.41 0.83 2.12; Si -1.48 -2.54 0.40; Hf 1.41 1.09 -2.38; Si 1.60 -2.51 0.22; O 0.06 -3.00 0.24; Hf 1.30 2.54 1.48; Hf -1.28 0.06 3.10; Hf 2.28 -0.51 2.57; O -2.26 -2.59 -1.00"}, "cell 2": {"charge_correction_in_that_eV": 2.39, "film's_bonds_changed": {"broken": {"Hf–O": 5}, "made": {"Hf–O": 6}}, "guest's_Bader_charge_e": 2.32, "cell's_moment_μB": 0, "lowest_empty_level": {"over_the_film's_valence_edge_eV": 2.1, "share_on_the_guest": 0.74}}, "cell 3": {"charge_correction_in_that_eV": 3.07, "film's_bonds_changed": {"broken": {"Hf–O": 1}, "made": {"Hf–O": 2}}, "guest's_Bader_charge_e": 2.34, "cell's_moment_μB": 0, "lowest_empty_level": {"over_the_film's_valence_edge_eV": 1.24, "share_on_the_guest": 0.78}, "atoms_within_3.6_Å_of_the_guest_xyz": "O 0.81 -1.17 -1.05; O -0.36 1.22 -1.41; O -1.63 -0.98 -0.33; O 0.91 1.68 0.74; O 0.36 -1.44 1.64; Hf -0.84 -2.40 -1.87; O -2.89 0.93 0.92; Si -3.14 -0.45 0.13; Si 2.57 1.74 1.08; Hf 0.05 3.25 -0.55; Hf 0.18 0.46 -3.26; O 2.97 0.21 1.46; O 2.09 0.65 -2.52; Si 1.46 -2.69 1.76"}}}}, "doubts": ["Some of these results are doubtful; see the notes after them."], "notes_on_the_results": {"doubts": ["At charge +1 in cell 3, in r²SCAN, r²SCAN+rVV10, PBEsol, HSE06 and DD-PBE0, an electron lies in the film, away from the guest.", "At charge +2, the cells' sites rank quite differently in PBEsol and DD-PBE0 than in r²SCAN, so the mean there is probably too high, and its levels unsure."]}, "run_times": ["the guest's starting places, by geometry alone, 3 runs: 4 to 5 s each on 4 vCPUs (AMD EPYC 9755).", "relaxations with a learned potential, and not DFT, 30 runs (109 atoms): 4 to 14 s each on one shared H100.", "relaxations at each charge, in r²SCAN at the searches' cutoff, in our DFT code, 3 runs (109 atoms): 254 to 280 s each on one H100.", "relaxations at each charge, in r²SCAN at the searches' cutoff, in our DFT code, 17 runs (109 atoms): 477 to 2,931 s each on 4 vCPUs (AMD EPYC 9755).", "single points in r²SCAN, then r²SCAN+rVV10, then PBEsol, with the search for lower states, in our DFT code, 18 runs (108 to 109 atoms): 161 to 741 s each on 8 vCPUs (AMD EPYC, AMD EPYC 9755).", "single points in HSE06, then DD-PBE0, with the search for lower states, in our DFT code, 3 runs (108 atoms): 18 to 23 s each on one H200.", "relaxations of the film with the guest taken out, in r²SCAN at the searches' cutoff, in our DFT code, 3 runs (108 atoms): 569 to 782 s each on 4 vCPUs (AMD EPYC 9755).", "single points in r²SCAN, with the search for lower states, in our DFT code, 2 runs (108 atoms): 94 to 821 s each on 8 vCPUs (AMD EPYC 9755).", "single points in HSE06, then DD-PBE0, with the search for lower states, in our DFT code, 15 runs (109 atoms): 18 to 60 s each on one H100.", "the free atom in r²SCAN, in our DFT code (1 atoms): 245 s on 8 vCPUs (AMD EPYC).", "the free atom in r²SCAN+rVV10, in our DFT code (1 atoms): 95 s on 8 vCPUs (AMD EPYC).", "the free atom in PBEsol, in our DFT code (1 atoms): 60 s on 8 vCPUs (AMD EPYC).", "the free atom in HSE06, in our DFT code (1 atoms): 80 s on 8 vCPUs (AMD EPYC).", "the free atom in DD-PBE0, in our DFT code (1 atoms): 135 s on 8 vCPUs (AMD EPYC 9755).", "the guest's own crystal, relaxed in r²SCAN, in our DFT code (2 atoms): 14 s on 8 vCPUs (AMD EPYC).", "the guest's own crystal, relaxed in r²SCAN+rVV10, in our DFT code (2 atoms): 18 s on 8 vCPUs (AMD EPYC).", "the guest's own crystal, relaxed in PBEsol, in our DFT code (2 atoms): 10 s on 8 vCPUs (AMD EPYC)."]}